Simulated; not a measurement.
{"defect": "interstitial H", "place": "8.6 Å from the electrode's outer plane at interface 1, in the amorphous HfO₂", "stack": "amorphous HfO₂ between TiN(001) electrodes", "series": ["Interstitial H, in a stack of amorphous HfO₂ between TiN(001) electrodes, by its depth", "Interstitials in the middle of the oxide, in a stack of amorphous HfO₂ between TiN(001) electrodes, by the element", "Interstitial H in the middle of the oxide, for amorphous HfO₂ between electrodes, by the electrode"], "model": "The clean cell has 289 atoms and an area of 116 Å², with sides of 10.8 and 10.8 Å. It repeats the electrode and the oxide with no vacuum, so it's a shorted capacitor with two interfaces, whose outer planes of metal are 18.8 Å apart. The electrode is 5 atomic planes of rock-salt TiN(001). It has r²SCAN's lattice. The oxide has its exact formula, with no further oxygen for the electrode. So thin a glass lies partly in layers along the electrodes. The learned potential PET-MAD melted the oxide and cooled it over 19 ps to its bulk's density, with springs that kept the electrode whole and the layers from mixing. r²SCAN took the lowest of 3 such stacks, tried 14 local disturbances on it (none of the last round lowered it by over 0.06 eV), and relaxed its atoms and period. It is one model, and a real interface has many structures. A barrier comes from a straight line through the oxide's inner potentials, extended towards the metal, though in a glass they can bend. ", "method": "Plane-wave PAW DFT, with waves that fade out about a cutoff of 510 eV and end at 561, a shifted 2×2×1 k-mesh and 0.2 eV of Gaussian smearing, extrapolated to none. The meta-GGA r²SCAN and the screened hybrid HSE06 each relaxed all the atoms, and the meta-GGA LAK is a single point on r²SCAN's structures. Each functional's last run had a search for lower electronic states, and a free spin unless a note says otherwise. A hybrid gives the oxide the widest gap of these, and is the least suited to the metal. The learned potential PET-MAD relaxed 38 starts at this site. r²SCAN relaxed 3 of the resulting forms, and then the lowest with its ions moved as for a higher and a lower charge. HSE06 began from r²SCAN's lowest, from any near rival of another charge, and with those moves if a level lay near the Fermi level. Before r²SCAN's lowest form was chosen, another learned potential relaxed 64 distortions of the best so far, and r²SCAN relaxed 2 of the new forms that it gave. The lattice is the clean stack's. Every formation energy includes r²SCAN's step to a 4×4×1 mesh, which is −0.02 eV. The oxide's band edges are its bulk's in the same functional, lined up by the potential at its inner atoms. A glass's lie in the tails of its bands. The cell is neutral, so any charge on the defect comes from the electrodes, whose Fermi level sets it. Every value is for this cell's 8.6 × 10¹³ defects per cm², with no correction to a lone defect. Inside the oxide that density favours smaller charges, lowers a positive defect's levels and raises a negative one's. No value has vibrations or temperature.", "known_errors": "Against 10 measured barriers for electrons, in stacks with stoichiometric interfaces, HSE06 was 1.34 eV off on average (42% of their size), mostly too low. That failed our check, as it did no better between like cases than predicting no change. Against 8 measured barriers for electrons, in stacks with oxidised interfaces, HSE06 was 0.80 eV off on average (25% of their size), mostly too low. That failed our check, as it did no better between like cases than predicting no change. A defect's shift of the barrier had the measured sign in 9 of 9 cases in HSE06, as a median over sites, though 7 of those medians were under 0.1 eV. No formation energy or size of a shift was checked. Where this model's barriers differ from a real gate's, a defect inside the oxide can take another charge there, and its energy differs by about its charge times that. In r²SCAN, doubling the cell's area (at one k-point) lowered the formation energies of charged defects inside the oxide by 0.07 to 0.21 eV in HfO₂ (four cases, averaging 3.5% of their mean size) and by 0.4 to 0.5 eV in SiO₂ (three, 23%). It moved two in amorphous Al₂O₃ by −0.1 and +0.7 eV, the second of which had rebuilt the small cell's glass, and two at an interface by up to 0.06 eV. A harder search, from other random starts, agreed within 0.02 eV in 22 of 23 sampled cases, and lowered one O vacancy in a glass by 1.4 eV (23%). Both used only PET-MAD. Further starts from another learned potential lowered 5 of 50 cases by over 0.1 eV, by a median of 0.4 eV (19%) and up to 4.8, and the method says whether this case had those. No search annealed, so a lower form can still be missed, above all in a glass.", "notes": ["Only places within 3 to 4 Å of one void were tried, and in a glass a search from 1 Å away has ended half an eV apart."], "conventions": "A formation energy exchanges atoms with H₂ molecules. Edges and peaks count from the Fermi level, and the near atoms' places from the defect, with z rising through the oxide from interface 1 to 2. The barrier runs from the Fermi level to the oxide's conduction edge, and HSE06's is for its own relaxed stack. The bands' shift fades towards a far electrode because the two are shorted. A peak is one in the density of Kohn–Sham states on the oxide's atoms near the defect, between −5 and +2.8 eV, and isn't a charge transition level. An orbital of both spins that lay wholly on those atoms would count as two states. The defect's charge state counts from the clean site, and is inferred from the count of electrons, the spin and the electrode's gain of Bader electrons, where those agree. Other charge states are given if they were found within 0.7 eV in r²SCAN, or 0.35 in HSE06. The electrode's gain is a tenth to four fifths of the charge, since the oxide's polarisation offsets part of it, and its outer layer can take part.", "formation_energy_eV": {"HSE06": 0.56, "LAK": 0.55, "r²SCAN": 0.54}, "inferred_charge_state": {"HSE06": "−1", "LAK": "−1", "r²SCAN": "−1"}, "other_charge_states_found_eV_higher": {"LAK": {"+1": 0.74}, "r²SCAN": {"+1": 0.58}}, "electron_barrier_of_the_clean_interface_eV": {"HSE06": 1.36, "LAK": 1.04, "r²SCAN": 1.04}, "agreement_of_the_functionals": {"formation_energy": "the same sign in all, with a spread of 0.02 eV, or 4% of its mean size"}, "relaxed_structure": {"HSE06": {"bonds_angstrom": {"H290": {"Hf251": 1.83, "Hf195": 1.88}}, "largest_move_of_a_host_atom_angstrom": {"within 5 Å": 0.36, "beyond": 0.1}, "near_atoms_angstrom": {"H290": [0.0, 0.0, 0.0], "Hf251": [-1.7, 0.06, -0.67], "Hf195": [1.16, 0.58, -1.36], "O242": [1.48, 1.26, 0.71], "O173": [-0.27, -0.74, -2.02], "O183": [-1.52, 1.15, 1.21], "O172": [-1.4, -1.76, 0.56], "O159": [-0.53, 1.82, -1.44], "O197": [1.58, -1.69, 0.89], "Hf134": [0.01, 2.46, 1.53], "Hf165": [2.51, -0.07, 1.88], "O155": [2.58, -0.86, -1.64], "Hf168": [-0.11, -2.45, 2.02], "O178": [-2.63, -1.49, -1.76], "O218": [1.27, -0.99, 3.33], "O268": [2.11, 2.49, -1.91], "O203": [0.38, 1.74, 3.37]}}, "r²SCAN": {"bonds_angstrom": {"H290": {"Hf251": 1.83, "Hf195": 1.88}}, "largest_move_of_a_host_atom_angstrom": {"within 5 Å": 0.39, "beyond": 0.08}}}, "other_minima_without_the_electronic_search": {"HSE06": [{"eV_higher": 0.51, "bonded_to": "one O"}], "r²SCAN": [{"eV_higher": 0.58, "bonded_to": "one O"}, {"bonded_to": "two Hf"}]}, "electrons": {"HSE06": {"oxide_edges_nearest_the_defect_in_the_clean_stack_eV": {"valence": -4.31}, "those_edges_as_the_layer_of_defects_shifts_them_eV": {"valence": -4.07, "conduction": 1.49}, "peaks_that_it_adds_in_that_gap": [{"eV": -3.27, "state": "filled", "states_on_the_near_atoms": 1.7, "mostly_on": ["H290", "O173", "O242"]}], "bader_electrons_gained_by_the_electrode": -0.45, "bader_charges": {"H290": -0.49, "Hf251": 2.68, "Hf195": 2.66}, "their_changes_from_the_clean_stack": {"Hf251": -0.1, "Hf195": -0.08}, "spin_on_the_near_atoms_muB": 0.0, "shift_of_the_oxide's_bands_eV_by_distance_from_that_interface": {"4 Å": 0.16, "7 Å": 0.23, "10 Å": 0.24, "12 Å": 0.17, "15 Å": 0.13}}, "LAK": {"oxide_edges_nearest_the_defect_in_the_clean_stack_eV": {"valence": -3.69, "conduction": 0.9}, "those_edges_as_the_layer_of_defects_shifts_them_eV": {"valence": -3.46, "conduction": 1.13}, "peaks_that_it_adds_in_that_gap": [{"eV": -2.84, "state": "filled", "states_on_the_near_atoms": 1.6, "mostly_on": ["H290", "O173", "O242"]}], "bader_electrons_gained_by_the_electrode": -0.46, "bader_charges": {"H290": -0.52, "Hf251": 2.69, "Hf195": 2.67}, "their_changes_from_the_clean_stack": {"Hf251": -0.08, "Hf195": -0.07}, "spin_on_the_near_atoms_muB": 0.0, "shift_of_the_oxide's_bands_eV_by_distance_from_that_interface": {"4 Å": 0.15, "7 Å": 0.22, "10 Å": 0.22, "12 Å": 0.15, "15 Å": 0.11}}, "r²SCAN": {"oxide_edges_nearest_the_defect_in_the_clean_stack_eV": {"valence": -3.53}, "those_edges_as_the_layer_of_defects_shifts_them_eV": {"valence": -3.31, "conduction": 1.13}, "peaks_that_it_adds_in_that_gap": [{"eV": -2.66, "state": "filled", "states_on_the_near_atoms": 1.6, "mostly_on": ["H290", "O173", "O242"]}], "bader_electrons_gained_by_the_electrode": -0.44, "bader_charges": {"H290": -0.48, "Hf251": 2.64, "Hf195": 2.61}, "their_changes_from_the_clean_stack": {"Hf251": -0.09, "Hf195": -0.07}, "spin_on_the_near_atoms_muB": 0.0, "shift_of_the_oxide's_bands_eV_by_distance_from_that_interface": {"4 Å": 0.15, "7 Å": 0.21, "10 Å": 0.21, "12 Å": 0.14, "15 Å": 0.1}}}, "run_times": ["search of the defect's forms with the learned potential PET-MAD (290 atoms): 512 s on 16 vCPUs (Intel Xeon).", "relaxation with r²SCAN (289 atoms): 139 s on 16 vCPUs (AMD EPYC).", "single point with r²SCAN, 5 runs (289 to 290 atoms): 343 to 1,045 s each on 32 vCPUs (AMD EPYC).", "relaxation with r²SCAN, 7 runs (290 atoms): 325 to 591 s each on 32 vCPUs (AMD EPYC).", "relaxations with a learned potential, and not DFT (290 atoms): 17 s on one shared H100.", "single point with HSE06, 2 runs (289 to 290 atoms): 304 to 321 s each on one H200.", "relaxation with HSE06, 3 runs (289 to 290 atoms): 66 to 71 s each on one H200.", "single point with HSE06 (289 atoms): 296 s on one H100.", "single point with LAK, 3 runs (289 to 290 atoms): 721 to 1,119 s each on 32 vCPUs (AMD EPYC)."]}